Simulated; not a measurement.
{"material": "amorphous Al₄₂P₂₆Si₂₃Ti₉ oxide", "family": "silicate glasses and oxynitrides", "design": {"base": "Al", "second": "P", "second_percent": 26, "third": "Ti", "third_percent": 9, "fourth": "Si", "fourth_percent": 23, "nitrogen": 0}, "nominal_atomic_percent": {"Al": 14.38, "O": 65.75, "P": 8.9, "Si": 7.88, "Ti": 3.08}, "method": "One cell of this glass, which learned potentials quenched from the melt and DFT then relaxed. One cell's values scatter about the glass's. Springs kept the hot anions from pairing. So fast a quench leaves more disorder than a real glass has, and the composition may really crystallise or unmix. VASP then calculated the cells in r²SCAN+rVV10 at one k-point, without spin. A cell counts as relaxed if no force is over 0.15 eV/Å. A learned potential proposes how the ions follow a strain or a field, and directions in which it slides are pinned. That can leave one cell's modulus a fifth too high. The moduli are Voigt's averages, an upper bound. Neighbours are counted within 1.32 times the cation's usual distance to its three nearest anions, and their means are over the cations. The mean bond length averages each kind of bond's median. The formation energy is from the elements' crystals and molecules, whose runs had their own cutoff and k-meshes, with no correction. The electrons' responses are plain r²SCAN's. The spectrum is of independent electrons on a finer mesh, with the empty bands raised by HSE06's shift. Tauc's line is fitted where α is 30,000 to 100,000 per cm, and no gap is given where it ends well below the cells' lowest transitions. The index is at 633 nm, from ε∞ in a finite field, with that spectrum's dispersion.", "check_against_measurements": {"summary": "Against measurements on dense films and bulk glasses of oxides and oxynitrides, this method's mean error, and its root-mean-square error in a change, were: density 1% low and 5% (45 cases); Young's modulus 18% low and 21% (29 cases); index 1% high and 3% (34 cases); dielectric constant κ 3% low and 37% (76 cases); Tauc gap 13% low and 23% (31 cases, and 1 with no value). Over amorphous materials of all sorts, they were 1% high and 2% for 50 bond lengths, and 1% high and 13% for 53 coordination numbers. No formation energy or thermal conductivity was compared.", "properties": {"density": {"bar": "met", "least_change_taken_as_resolved": "12%"}, "Young's modulus": {"bar": "missed, with an error in a change of 21% (23% among films), against a bar of 11% and 64% for predicting no change", "least_change_taken_as_resolved": "26%"}, "refractive index": {"bar": "missed, with an error in a change of 4.1% among films, against a bar of 3.5% and 19% for predicting no change", "least_change_taken_as_resolved": "7%"}, "dielectric constant κ": {"bar": "missed, with an error in a change of 37% (45% among films), against a bar of 15% and 90% for predicting no change", "least_change_taken_as_resolved": "57%"}, "Tauc gap": {"bar": "missed, with an error in a change of 23%, against a bar of 9% and 39% for predicting no change", "least_change_taken_as_resolved": "26%"}, "mean bond length": {"bar": "missed, with an error in a change of 2.7% among films, against a bar of 2% and 22% for predicting no change", "least_change_taken_as_resolved": "4%"}, "mean coordination number": {"bar": "missed, with an error in a change of 13% (15% among films), against a bar of 10% and 69% for predicting no change", "least_change_taken_as_resolved": "17%"}}}, "atoms_in_the_cell": {"Al": 13, "O": 64, "P": 9, "Si": 8, "Ti": 3}, "density_g_per_cm3": 2.608, "youngs_modulus_gpa": 87.902, "mean_coordination": 4.182, "mean_bond_length_angstrom": 1.687, "formation_energy_ev_per_atom": -2.919, "static_dielectric_constant": 5.453, "refractive_index": 1.585, "bulk_modulus_gpa": 58.51, "shear_modulus_gpa": 35.172, "electronic_dielectric_constant": 2.468, "hse06_gap_between_levels_at_gamma_ev": 4.231, "failures": [], "structure_from_the_learned_potential": {"cubic_cell_side_angstrom": 10.862, "positions_angstrom": {"Al": [[9.52, 0.112, 8.796], [3.762, 0.368, 3.2], [4.369, 3.801, 4.731], [9.48, 2.976, 7.289], [2.676, 4.382, 10.113], [7.94, 5.196, 10.264], [6.466, 1.371, 0.725], [10.141, 4.24, 1.727], [10.758, 8.549, 8.929], [3.197, 8.176, 2.134], [5.268, 5.807, 2.992], [9.522, 9.31, 0.925], [8.689, 6.734, 5.127]], "O": [[1.532, 1.083, 0.356], [5.646, 5.218, 7.343], [8.374, 5.569, 8.576], [4.591, 7.427, 6.469], [3.059, 8.229, 0.393], [10.416, 1.366, 9.77], [7.822, 9.446, 5.888], [7.885, 1.002, 4.167], [8.038, 1.806, 1.321], [9.142, 5.433, 4.102], [5.803, 2.815, 4.943], [10.41, 4.416, 7.835], [2.668, 4.167, 4.21], [8.688, 7.863, 1.298], [6.78, 3.855, 10.053], [4.423, 9.529, 2.535], [5.885, 9.28, 7.782], [1.539, 8.855, 5.567], [3.948, 4.259, 8.93], [1.224, 6.138, 4.724], [6.903, 6.456, 10.725], [3.161, 3.923, 0.873], [10.083, 1.326, 7.268], [3.378, 10.7, 4.787], [5.076, 2.371, 0.932], [7.09, 6.823, 5.721], [1.541, 3.049, 9.657], [8.181, 2.67, 8.408], [5.72, 2.818, 7.985], [3.965, 7.781, 8.989], [0.011, 3.021, 0.711], [3.306, 2.091, 2.655], [6.199, 0.522, 6.132], [8.8, 3.31, 5.746], [9.443, 3.19, 3.065], [6.035, 8.247, 1.284], [9.007, 10.301, 2.351], [9.646, 9.517, 9.98], [5.45, 0.79, 3.447], [3.866, 3.664, 6.499], [10.111, 10.62, 5.037], [2.33, 10.628, 2.263], [10.521, 9.821, 7.678], [6.881, 6.203, 2.547], [5.095, 5.469, 4.778], [6.834, 9.306, 3.4], [0.742, 4.845, 2.623], [3.355, 9.647, 7.238], [1.592, 8.45, 9.309], [6.549, 1.396, 9.827], [4.805, 4.05, 2.769], [1.574, 8.162, 2.885], [9.585, 8.089, 4.321], [2.356, 6.13, 10.036], [9.13, 5.007, 0.619], [0.136, 1.056, 2.458], [9.658, 6.465, 6.569], [7.945, 10.781, 8.143], [10.512, 6.817, 8.806], [0.307, 3.857, 4.874], [6.274, 10.594, 1.192], [1.47, 0.423, 6.412], [0.367, 9.805, 1.073], [3.933, 6.739, 2.605]], "P": [[1.298, 4.747, 4.053], [4.055, 3.09, 1.79], [1.044, 0.186, 1.616], [6.848, 2.685, 9.102], [2.716, 7.622, 9.921], [4.732, 4.01, 7.672], [5.952, 9.482, 2.175], [9.735, 5.81, 7.943], [0.613, 2.174, 10.504]], "Si": [[5.66, 6.29, 6.064], [10.767, 0.092, 6.462], [4.464, 8.56, 7.619], [6.952, 10.255, 7.029], [9.537, 3.954, 4.51], [6.295, 1.317, 4.699], [2.51, 10.132, 5.951], [7.259, 7.113, 1.261]], "Ti": [[0.707, 7.868, 4.334], [9.01, 1.288, 2.663], [8.583, 9.752, 4.301]]}}, "structure_relaxed_by_dft": {"cubic_cell_side_angstrom": 10.878, "positions_angstrom": {"Al": [[9.541, 0.117, 8.81], [3.766, 0.361, 3.2], [4.374, 3.807, 4.733], [9.485, 2.978, 7.288], [2.699, 4.391, 10.123], [7.954, 5.214, 10.281], [6.511, 1.368, 0.721], [10.155, 4.235, 1.722], [10.764, 8.565, 8.949], [3.193, 8.202, 2.137], [5.263, 5.826, 3.013], [9.537, 9.328, 0.936], [8.697, 6.744, 5.136]], "O": [[1.52, 1.09, 0.362], [5.65, 5.218, 7.347], [8.374, 5.6, 8.597], [4.598, 7.438, 6.488], [3.061, 8.233, 0.396], [10.448, 1.374, 9.762], [7.828, 9.463, 5.9], [7.898, 1.005, 4.164], [8.097, 1.787, 1.298], [9.154, 5.446, 4.111], [5.819, 2.825, 4.92], [10.392, 4.429, 7.843], [2.66, 4.146, 4.226], [8.701, 7.878, 1.308], [6.806, 3.871, 10.053], [4.429, 9.551, 2.518], [5.888, 9.304, 7.793], [1.526, 8.849, 5.573], [3.963, 4.253, 8.934], [1.229, 6.132, 4.707], [6.908, 6.464, 10.754], [3.206, 3.903, 0.85], [10.089, 1.329, 7.263], [3.361, 10.69, 4.774], [5.167, 2.411, 0.977], [7.095, 6.827, 5.723], [1.538, 3.07, 9.695], [8.196, 2.671, 8.414], [5.744, 2.83, 8.0], [3.956, 7.808, 9.004], [10.852, 3.001, 0.71], [3.341, 2.081, 2.63], [6.222, 0.541, 6.15], [8.799, 3.312, 5.745], [9.446, 3.198, 3.061], [6.061, 8.271, 1.294], [9.027, 10.31, 2.372], [9.659, 9.541, 10.004], [5.453, 0.762, 3.476], [3.891, 3.647, 6.503], [10.115, 10.63, 5.04], [2.332, 10.649, 2.258], [10.537, 9.837, 7.692], [6.88, 6.212, 2.559], [5.085, 5.478, 4.792], [6.836, 9.318, 3.412], [0.747, 4.819, 2.623], [3.353, 9.658, 7.238], [1.578, 8.443, 9.342], [6.57, 1.411, 9.842], [4.786, 4.079, 2.784], [1.565, 8.187, 2.886], [9.589, 8.097, 4.328], [2.378, 6.135, 10.052], [9.155, 5.024, 0.611], [0.147, 1.057, 2.476], [9.653, 6.474, 6.581], [7.961, 10.801, 8.16], [10.511, 6.834, 8.809], [0.294, 3.856, 4.876], [6.296, 10.624, 1.22], [1.464, 0.413, 6.412], [0.359, 9.835, 1.079], [3.945, 6.782, 2.634]], "P": [[1.296, 4.733, 4.057], [4.094, 3.096, 1.79], [1.047, 0.192, 1.621], [6.872, 2.697, 9.113], [2.717, 7.631, 9.941], [4.744, 4.006, 7.679], [5.962, 9.503, 2.184], [9.732, 5.827, 7.955], [0.608, 2.181, 10.52]], "Si": [[5.663, 6.298, 6.074], [10.775, 0.089, 6.468], [4.466, 8.579, 7.633], [6.965, 10.276, 7.045], [9.537, 3.96, 4.51], [6.313, 1.319, 4.706], [2.5, 10.131, 5.95], [7.269, 7.124, 1.274]], "Ti": [[0.7, 7.864, 4.332], [9.038, 1.289, 2.674], [8.594, 9.749, 4.308]]}}, "run_times": ["melt and quench on the learned potential PET-MAD-S 1.6 (with VASP's single points, to correct its pressure), 6 runs (97 to 102 atoms): 6,925 to 13,393 s each on 4 vCPUs (AMD EPYC).", "r²SCAN+rVV10 relaxation in VASP, 6 runs (97 to 102 atoms): 219 to 896 s each on 16 vCPUs (AMD EPYC, Intel Xeon).", "r²SCAN response to a field in VASP, 4 runs (97 to 102 atoms): 1,558 to 2,461 s each on 16 vCPUs (AMD EPYC).", "r²SCAN+rVV10 force constants in VASP, 4 runs (97 to 102 atoms): 717 to 1,235 s each on 16 vCPUs (AMD EPYC).", "r²SCAN+rVV10 elastic constants in VASP, with no result: 1,536 s on 16 vCPUs (AMD EPYC).", "HSE06 levels in VASP, 4 runs (97 to 102 atoms): 149 to 427 s each on 16 vCPUs (AMD EPYC).", "r²SCAN optical spectrum in VASP, 4 runs (97 to 102 atoms): 463 to 826 s each on 16 vCPUs (AMD EPYC).", "r²SCAN response to a field in VASP (again, by damped steps, as the Born charges had missed their sum rule), 3 runs (97 to 102 atoms): 1,203 to 2,572 s each on 16 vCPUs (AMD EPYC, Intel Xeon).", "r²SCAN+rVV10 elastic constants in VASP, 5 runs (97 to 102 atoms): 940 to 2,083 s each on 16 vCPUs (AMD EPYC, Intel Xeon)."]}